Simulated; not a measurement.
{"formula": "RbCd3Br7", "space_group": "C2/m", "property": "effective masses", "method": {"name": "r²SCAN+rVV10 without spin–orbit coupling or phonons, as the bare bands' conductivity masses, averaged over each edge's carriers at 300 K", "program": "The DFT code and BoltzTraP2 26.3.1", "known_error": "In our tests against HSE06 with spin–orbit coupling, r²SCAN's mean masses were 8% off for the electrons of 12 semiconductors and 13% off for the holes of nine, which were mostly too light."}, "notes": ["A carrier's mass is the harmonic mean over directions.", "The distance to the next band is the least at one k-point, among the states within 0.1 eV of the edge.", "Coordinates of k are in the reciprocal axes of the conventional cell.", "The remaining notes are on the crystal's structure and ground state.", "The gap of a halide in r²SCAN+rVV10 is typically 25 to 35% too narrow, by our tests."], "caution": "The crystal's structure or ground state is in some doubt; see the notes after the results.", "values": {"electron_mass_mₑ": 0.34, "electron_masses_by_direction_mₑ": {"along b": 0.28, "at 18° from [101]": 0.32, "at 3° from [10−1]": 0.46}, "electron_density_of_states_mass_mₑ": 0.34, "effective_density_of_conduction_states_at_300_K_per_cm3": 4.9e+18, "conduction_bottom_at": "Γ", "distance_to_the_next_conduction_band_eV": 1.82, "hole_mass_mₑ": 1.3, "hole_masses_by_direction_mₑ": {"along b": 0.79, "at 9° from [101]": 1.3, "at 23° from the normal to the ab plane": 4.7}, "hole_density_of_states_mass_mₑ": 2.2, "effective_density_of_valence_states_at_300_K_per_cm3": 8.1e+19, "valence_top_at": "near k = (0.14, 0, −0.12)", "distance_to_the_next_valence_band_eV": 0.04}, "structure": {"cell": {"a": 9.948, "b": 9.837, "c": 6.843, "beta": 80.68}, "sites": [["Rb", "2a", 0, 0, 0], ["Cd", "2b", 0, 0.5, 0], ["Cd", "4h", 0, 0.2889, 0.5], ["Br", "2c", 0, 0, 0.5], ["Br", "4i", 0.3444, 0, 0.7035], ["Br", "8j", 0.1535, 0.2988, 0.7841]], "relaxed_in": "r²SCAN+rVV10", "starting_structure": "a calculated one from the Alexandria database"}, "ground_state": {"method": "r²SCAN+rVV10", "program": "dft", "energy_above_hull_meV_per_atom": 69, "magnetic_order": "none"}, "notes_on_the_results": {"notes": ["The remaining notes are on the crystal's structure and ground state.", "The crystal's strongest bonds, judged by their lengths, formed layers before its relaxation, and now form a three-dimensional network."]}, "run_times": {"this_property": ["r²SCAN+rVV10 single point with band energies, 6 runs (11 atoms, 30 k-points): from 5 s (bands at 55 k-points) to 24 s (bands at 320 k-points) on 16 vCPUs, summing to 91 s.", "r²SCAN+rVV10 single point with band energies (11 atoms, 30 k-points, bands at 1 k-point): 10 s on 4 vCPUs (Intel Xeon).", "BoltzTraP2, band interpolation and Boltzmann transport (11 atoms, 5 bands, 661 irreducible k-points): 32 s on 4 vCPUs (AMD EPYC).", "Together these used 27 vCPU-minutes."]}}